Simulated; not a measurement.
{"formula": "HfS2", "space_group": "P-3m1", "property": "a dopant's or impurity's charge states, levels and formation energy", "of": {"defect": "Gd on Hf's site"}, "series": ["Guests on Hf's site in HfS2 (P-3m1)", "Gd on Hf's site in different crystals"], "results": {"r²SCAN+rVV10": {"method": {"name": "r²SCAN+rVV10 supercell at one k-point, searched from several starting structures in PBEsol, corrected for its size, and set against HSE06's band edges, with the energies of the states that are stable or nearly so from a larger supercell of 108 atoms at four k-points, with the 4f electrons of Gd held in the core, as many as Gd³⁺ has", "program": "VASP 6.6.1 for the supercells and the alignment of the band edges, and our DFT code for the host's permittivities, gap in HSE06 and competing phases, with our own scripts for the search, the relaxations and the size correction", "known_error": "As it's run here, 23 levels of single acceptors were 0.20 eV from measured ones on average, or 48% of their mean depth, and mostly too deep. It gave no value for 1 more, which may be the harder ones. The tests of the method as it's run here weren't blind: the calculation, and our rules for which values count, were refined after results on those cases had been seen, though nothing was fitted to them. With earlier builds and no larger supercell, a blind test missed our pass mark on 15 acceptors, whose depths were 0.20 eV from measured ones on average (75% of the mean depth), and mostly too large. Any level at which the 4f shell of Gd gains or loses an electron is missing, and so is any charge that needs one. Formation energies were checked only for 8 interstitial 3d metals in Si, and were 0.43 eV (16%) from measured ones on average, and mostly too low.", "formation_energies": "They are VASP's, all raised by 0.03 eV, which is our DFT code's difference from it on single points at a charge of −1, each with its own elements. That is because VASP's PAW files here are lighter."}, "values": {"host_band_gap_in_HSE06_eV": 1.85, "stable_charges": [0, -1], "transition_levels": [{"charges": "0/-1", "rests_on": "a hydrogen-like model with r²SCAN's band mass", "above_valence_band_eV": 0.03, "below_conduction_band_eV": 1.82, "kind": "shallow acceptor"}], "formation_energy_with_fermi_level_at_valence_band_top_eV": {"0": 1.82, "-1": 1.85}, "formation_energy_with_fermi_level_in_mid_gap_eV": 0.92, "growth_for_these_energies": {"favours_the_defect": "most", "chemical_potentials_from_elements_at_0_K_eV": {"Gd": -5.91, "Hf": -5.1}, "in_equilibrium_with": ["solid HfS₃ from the Materials Project", "solid Gd₂HfS₅ from the Materials Project"]}}, "bader_charges": {"method": "Bader's partition of r²SCAN+rVV10's density in our DFT code, on VASP's structures and spins, in units of e. They are usually much smaller than formal charges.", "by_the_cell's_charge": {"−1": {"guest": 1.87, "atom_that_it_replaces": 2.25, "nearest_neighbours": [{"element": "S", "count": 6, "mean_charge": -1.15, "in_the_perfect_crystal": -1.12}]}}}, "second_code": {"method": "Our DFT code repeated the stable states in r²SCAN+rVV10 as single points on VASP's structures and spins, with its own PAW files and its own energies of the elements. It then searched each for a lower electronic state, with the spin free and the atoms held. The structures, the band edges, any change in a larger supercell and any hydrogen-like estimate are taken from the first calculation, so those aren't checked.", "formation_energy_from_the_elements_in_mid_gap": {"VASP_eV": 0.08, "dft_eV": 0.11}, "search_by_charge": {"−1": "It found no state more than 0.05 eV lower."}}}, "HSE06": {"method": {"name": "HSE06 supercell at one k-point, with the atoms relaxed from where r²SCAN+rVV10 left them after a search in PBEsol, and corrected for its size, with r²SCAN+rVV10's changes of energy in a larger supercell of 108 atoms at four k-points, with the 4f electrons of Gd held in the core, as many as Gd³⁺ has", "program": "Our DFT code, after the semilocal runs in VASP 6.6.1, with our own scripts for the search, the relaxations and the size correction", "known_error": "As it's run here, 22 levels of single acceptors were 0.12 eV from measured ones on average, or 29% of their mean depth. It gave no value for 2 more, which may be the harder ones. The tests of the method as it's run here weren't blind: the calculation, and our rules for which values count, were refined after results on those cases had been seen, though nothing was fitted to them. Any level at which the 4f shell of Gd gains or loses an electron is missing, and so is any charge that needs one."}, "values": {"host_band_gap_eV": 1.86, "stable_charges": [0, -1], "transition_levels": [{"charges": "0/-1", "rests_on": "a hydrogen-like model with r²SCAN's band mass", "above_valence_band_eV": 0.03, "below_conduction_band_eV": 1.83, "kind": "shallow acceptor"}]}}, "DD-RSH-CAM": {"method": {"name": "DD-RSH-CAM supercell at one k-point, with the atoms relaxed from where r²SCAN+rVV10 left them after a search in PBEsol, and corrected for its size, with r²SCAN+rVV10's changes of energy in a larger supercell of 108 atoms at four k-points, with the 4f electrons of Gd held in the core, as many as Gd³⁺ has", "program": "Our DFT code, after the semilocal runs in VASP 6.6.1, with our own scripts for the search, the relaxations and the size correction", "known_error": "As it's run here, 20 levels of single acceptors were 0.53 eV from measured ones on average, or 122% of their mean depth, and mostly too deep. We count that as a miss. It gave no value for 4 more, which may be the harder ones. The tests of the method as it's run here weren't blind: the calculation, and our rules for which values count, were refined after results on those cases had been seen, though nothing was fitted to them. Any level at which the 4f shell of Gd gains or loses an electron is missing, and so is any charge that needs one."}, "values": {"host_band_gap_eV": 2.07, "stable_charges": [0, -1], "transition_levels": [{"charges": "0/-1", "rests_on": "a hydrogen-like model with r²SCAN's band mass", "above_valence_band_eV": 0.03, "below_conduction_band_eV": 2.04, "kind": "shallow acceptor"}]}}}, "formation_energy_from_the_elements_in_mid_gap": {"about": "The guest comes from its element at 0 K, and any atom that it replaces returns to its own, so no compound limits their chemical potentials. The Fermi level is in the middle of HSE06's gap, and each method has its own lowest charge there. The elements have r²SCAN's structures and magnetic orders in each method, but for weak moments and moves worth under 0.05 eV, and any change that r²SCAN found in a larger supercell is added in each. Unless it's noted otherwise, the r²SCAN and rev-vdW-DF2 values are VASP's, shifted by our DFT code's difference from it on single points in r²SCAN. The HSE06 value comes from the same code and supercells as its levels, with no dispersion forces. The rev-vdW-DF2 value comes from single points in VASP on r²SCAN's structures and spins, at each charge within 0.5 eV of the lowest in r²SCAN. HSE06's and rev-vdW-DF2's formation energies haven't been checked against measurements. HSE06's value rests on elemental Hf, and a hybrid is poorly suited to a metal with partly filled d bands. The 4f electrons of Gd are held in the core, in the metal too, which may move all these values alike by some tenths of an eV.", "r²SCAN+rVV10": {"program": "VASP, shifted towards our DFT code", "charge": -1, "energy_eV": 0.11}, "HSE06": {"program": "our DFT code", "charge": -1, "energy_eV": 0.28, "by_charge_with_fermi_level_at_valence_band_top_eV": {"−1": 1.22}}, "rev-vdW-DF2": {"program": "VASP, shifted towards our DFT code", "charge": -1, "energy_eV": 0.09}, "agreement": {"on_the_sign": "too near zero to tell", "spread_eV": 0.19, "spread_as_percent_of_the_mean_size": 119}}, "explaining_quantities": {"about": "These are for the first supercell, and the charges that came out stable, except those whose energy is only an estimate. Each functional relaxes from the last one's structure, and stops once it's predicted to gain under 8 meV more (16 in r²SCAN, after its first step), so distances may be a few hundredths of an Å off its own minimum, or still the last one's. One k-point can split bonds that should be equal, by as much as 6% for a soft centre in a narrow gap, and so a splitting of that size doesn't show a real distortion. A guest's move off its site may be false too. Orbitals are Kohn–Sham ones at the supercell's one k-point, which misses the band edges, and count from that functional's own valence-band top with no correction for the cell's charge, so they aren't transition levels. The nearest atoms needn't all be bonded.", "host_band_edges_on_r²SCAN+rVV10's_structure_with_the_mean_potentials_aligned": {"r²SCAN+rVV10": {"valence_band_top_eV": 0.0, "conduction_band_bottom_eV": 1.35}, "HSE06": {"valence_band_top_eV": -0.3, "conduction_band_bottom_eV": 1.55}}, "host_static_permittivity_in_r²SCAN_principal_values": [5.4, 35.5, 35.5], "r²SCAN+rVV10": {"moments_and_shares": "within VASP's atomic spheres", "nearest_atoms_of_the_replaced_atom_Å": {"S": [2.54, 2.54, 2.54, 2.54, 2.54, 2.54]}, "by_charge": {"-1": {"no_atom_moved_in_this_functional": true, "nearest_atoms_Å": {"S": [2.69, 2.69, 2.69, 2.69, 2.69, 2.69]}, "guest_off_its_site_Å": 0.01, "largest_move_of_a_host_atom_Å": 0.17, "the_cell's_moment_μB": 0, "highest_filled_orbital": {"eV": -0.05, "percent_on_the_guest": 1}, "lowest_empty_orbital": {"eV": 1.49, "percent_on_the_guest": 0}}}}, "HSE06": {"moments_and_shares": "Hirshfeld's and Voronoi's, in our DFT code", "nearest_atoms_of_the_replaced_atom_Å": {"S": [2.54, 2.54, 2.54, 2.54, 2.54, 2.54]}, "by_charge": {"-1": {"nearest_atoms_Å": {"S": [2.69, 2.69, 2.69, 2.69, 2.69, 2.7]}, "guest_off_its_site_Å": 0.01, "largest_move_of_a_host_atom_Å": 0.17, "the_cell's_moment_μB": 0, "highest_filled_orbital": {"eV": -0.06, "percent_on_the_guest": 0}, "lowest_empty_orbital": {"eV": 2.01, "percent_on_the_guest": 0}}}}, "DD-RSH-CAM": {"moments_and_shares": "Hirshfeld's and Voronoi's, in our DFT code", "nearest_atoms_of_the_replaced_atom_Å": {"S": [2.54, 2.54, 2.54, 2.54, 2.54, 2.54]}, "by_charge": {"-1": {"no_atom_moved_in_this_functional": true, "nearest_atoms_Å": {"S": [2.69, 2.69, 2.69, 2.7, 2.7, 2.7]}, "guest_off_its_site_Å": 0.01, "largest_move_of_a_host_atom_Å": 0.17, "the_cell's_moment_μB": 0, "highest_filled_orbital": {"eV": -0.06, "percent_on_the_guest": 1}, "lowest_empty_orbital": {"eV": 2.22, "percent_on_the_guest": 0}}}}}, "structure": {"host": {"relaxed_in": "r²SCAN+rVV10", "relaxed_by": "our DFT code", "cell": {"a": 3.63, "c": 5.88}, "sites": [["Hf", "1a", 0, 0, 0], ["S", "2d", "1/3", "2/3", 0.2446]], "starting_structure": "a calculated one from the Materials Project"}, "defect_in_r²SCAN+rVV10": {"supercell_vectors_Å": [[10.891, 0.0, 0.0], [5.446, 9.432, 0.0], [0.0, 0.0, 11.76]], "the_16_nearest_atoms_from_the_guest_by_charge_Å": {"-1": [["S", 1.95, 1.13, -1.46], ["S", 0.0, -2.26, -1.46], ["S", -1.96, 1.13, -1.46], ["S", 1.95, -1.12, 1.48], ["S", 0.0, 2.25, 1.47], ["S", -1.95, -1.12, 1.48], ["Hf", 3.63, 0.0, 0.01], ["Hf", -3.63, 0.0, 0.01], ["Hf", -1.81, -3.15, 0.02], ["Hf", 1.82, 3.15, 0.01], ["Hf", 1.83, -3.15, 0.01], ["Hf", -1.82, 3.16, 0.02], ["S", 3.64, -2.1, -1.43], ["S", -3.64, -2.1, -1.43], ["S", 0.0, 4.2, -1.43], ["S", 0.0, -4.2, 1.46]]}}}, "notes": {"on all the methods": ["Charges from +1 to −1 were calculated, in a supercell of 54 atoms whose images lie 10.9 Å apart. There, at one mean-value k-point, away from Γ, VASP relaxed 16 defect structures with PBEsol, and then, with r²SCAN+rVV10, the best at each charge that the defect held. A relaxation stops, often at its first step in the second functional, once it is predicted to gain under 4 meV more in the first or 8 meV in the second (16 after its first step), and that gain is counted. One that runs out of steps may have up to 50 meV left. The size correction (after Kumagai and Oba) uses a static permittivity of 5 to 36 by axis. Of the structures in PBEsol, 4 began from random distortions, at a charge of −1. Where PBEsol left other forms near the best there, the lowest few were relaxed in r²SCAN+rVV10 too. That stage found no clearly lower state that is counted.", "The 4f electrons of Gd are held in the core, so any band edge, level or trapping that they would bring is left out.", "Only the nearest neighbours are listed, so longer bonds may be left out.", "Every value leaves out spin–orbit coupling, which in r²SCAN+rVV10 hardly changes the host's gap.", "The host was relaxed with its symmetry kept. On a coarser k-mesh that both codes took, VASP's gap with the supercell's PAW files differs from our DFT code's in HSE06 by −0.019 eV (−1.0%), and in DD-RSH-CAM by −0.070 eV (−3.4%). The conduction-band bottom is set by our DFT code's gap, so depths below it from VASP's cells would change by as much against VASP's own.", "DD-RSH-CAM's share of exact exchange comes from the electronic permittivity in r²SCAN, and wasn't made self-consistent. Fitted to the screening in the random-phase approximation on r²SCAN's bands, its inverse range is 1.31 Å⁻¹.", "The search can still miss a lower structure. In 91 settled defects of a random sample, twelve further random starting structures at each charge that they held lowered the least energy at some Fermi level by over 0.1 eV in 11, in r²SCAN's first supercell. The median of those falls was 0.4 eV (17% of the gap), and the largest 1.9 eV. Counting unstable charges too, 27 of 424 states fell by over 0.1 eV. This record's values include no such further random structures.", "To scale any error here, 0.1 eV is 5.4% of this crystal's gap in HSE06. The tests and other runs of ours that the methods' notes cite mostly used earlier builds of the programs."], "on r²SCAN+rVV10": ["Aligned by the mean electrostatic potential, HSE06's valence-band top lies 0.30 eV below r²SCAN+rVV10's, and its conduction-band bottom 0.20 eV above r²SCAN+rVV10's, whose gap is 1.35 eV with the supercell's settings. Unless it is said below, a deep level stays put while those edges move, so its depth changes by that edge's shift.", "With r²SCAN+rVV10, VASP also relaxed the states that are stable or nearly so in a larger supercell, of 108 atoms whose images lie 13.9 Å apart, and corrected them likewise. That changed their energies by −0.15 eV at −1. In that cell they and the perfect crystal were last relaxed with four k-points in place of one, which by itself changed their energies by up to 0.01 eV. The results include those changes, while the structures are the first cell's. Any other charge takes the change of the nearest one that was repeated. Counting from the valence-band top, the first cell alone gave (0/−1) shallow, about 0.03 eV from the valence-band top by a hydrogen-like model. A still larger cell might move the formation energy by up to as much again, either way.", "The level (0/−1) is shallow: no deeper state of its hole was found by a search that began in PBEsol, and a hydrogen-like model with a calculated band mass of 0.8 free-electron masses binds it by roughly 0.03 eV. No positive state was found to be stable in the gap (though the crossing (+1/−1) lies only 0.24 eV inside the valence band).", "At a charge of −1, it has 6 S at 2.69 Å, where Hf had 6 S at 2.54 Å.", "At a charge of +1 it or the atoms near it can rearrange, but the best such structure that was found misses being stable by 0.51 eV where it comes nearest: it has 6 S at 2.59 to 2.88 Å, where Hf had 6 S at 2.54 Å, and lies 0.8 Å off the site, and 2 S atoms have moved 0.7 to 0.8 Å off their sites, and two S have formed a bond of 2.11 Å.", "The chemical potentials rest on energies at 0 K in r²SCAN+rVV10, by our DFT code, of the elements, the host and any competing phases, each relaxed within its symmetry and searched for lower magnetic states in small cells. Those phases were picked from lists of known and predicted crystals by earlier calculations and learned potentials' estimates, so one may have been missed. Unmeasured cells that seem to be only the host with a little of the guest weren't counted.", "In our DFT code's runs too the 4f electrons of Gd were held in the core, which can put a potential that is counted from the metal some tenths of an eV off."], "on HSE06": ["Our DFT code then relaxed the perfect cell and three of the defect's structures in HSE06, on the same lattice but without dispersion forces. The perfect cell's atoms moved by up to 0.01 Å, which gained 0.01 eV, and the defect's structures were given the same moves beforehand. The valence-band top and the gap of 1.86 eV are HSE06's by our DFT code for the crystal's own cell, whose atoms were relaxed likewise, but on a k-mesh and with its symmetry kept. That widened the gap by 0.01 eV.", "At each structure's end our DFT code searched for a lower electronic state, with the net spin free. The atoms were held in that search, so it can miss a state that is lower only once they have moved. For the states that count it found none more than 0.03 eV lower.", "With r²SCAN+rVV10, VASP also relaxed the states that are stable or nearly so in a larger supercell, of 108 atoms whose images lie 13.9 Å apart, and corrected them likewise. That changed their energies by −0.15 eV at −1. In that cell they and the perfect crystal were last relaxed with four k-points in place of one, which by itself changed their energies by up to 0.01 eV. HSE06 wasn't run in that cell, and its energies at those charges are given the same changes. Any other charge takes the change of the nearest one that was repeated.", "As the Fermi level rises through the gap, the defect's charge goes from 0 to −1. (0/−1) is shallow: no deeper state of its hole was found, and a hydrogen-like model with a calculated band mass of 0.8 free-electron masses binds it by roughly 0.03 eV. No positive state was found to be stable in the gap (though the crossing (+1/−1) lies only 0.14 eV inside the valence band).", "Counting from the valence-band top, the study from r²SCAN+rVV10's energies, in HSE06's gap of 1.85 eV on r²SCAN's structure, has (0/−1) shallow, about 0.03 eV from the valence-band top by a hydrogen-like model.", "At a charge of −1, it has 6 S at 2.69 Å, where Hf had 6 S at 2.55 Å.", "At a charge of +1 it can rearrange, but the best such structure that was found misses being stable by 0.30 eV where it comes nearest: it has 6 S at 2.60 to 2.88 Å, where Hf had 6 S at 2.55 Å, and lies 0.9 Å off the site, and 2 S atoms have moved 0.7 to 0.8 Å off their sites, and two S have formed a bond of 2.10 Å.", "In HSE06 some of the charge is in a band at a charge of 0, so that state is left out.", "The defect's own relaxation in HSE06 gained 0.02 eV at +1 and 0.00 eV at −1.", "These further numbers aren't settled. A state at a charge of 0 isn't counted, since some of the charge is in a band. If it is counted, then by HSE06's own states, at +1, 0 and −1, (0/−1) lies 0.01 eV above the valence-band top. The energy of so spread a hole depends on the cell. At its one k-point, the perfect crystal's highest filled level lies 0.20 eV below the valence-band top, and the hole gains up to 0.11 eV by exchange with itself.", "A shallow level's depth isn't the hybrid's own, since the model takes the mass and permittivity that the study in r²SCAN used."], "on DD-RSH-CAM": ["Our DFT code then relaxed the perfect cell and three of the defect's structures in DD-RSH-CAM, on the same lattice but without dispersion forces. The perfect cell's atoms moved by up to 0.01 Å, which gained 0.02 eV, and the defect's structures were given the same moves beforehand. The valence-band top and the gap of 2.07 eV are DD-RSH-CAM's by our DFT code for the crystal's own cell, whose atoms were relaxed likewise, but on a k-mesh and with its symmetry kept. That hardly changed the gap. DD-RSH-CAM's share of exact exchange falls from 100% at short range to 13% at long range, which is the inverse of the crystal's electronic permittivity, and is half way between at 0.4 Å. Where a band edge is made of d levels whose shell isn't full, DD-RSH-CAM's gap can be far too wide: by 1 to 3 eV in the monoxides from MnO to NiO (Liu et al., 2020, J. Phys.: Condens. Matter 32, 015502). In our tests it is 0.7 eV too wide in TiO₂, whose shell is empty, and in LiCoO₂, whose cobalt has no moment, it is 6.5 eV where HSE06 gives 4.2.", "At each structure's end our DFT code searched for a lower electronic state, with the net spin free. The atoms were held in that search, so it can miss a state that is lower only once they have moved. For the states that count it found none more than 0.03 eV lower.", "With r²SCAN+rVV10, VASP also relaxed the states that are stable or nearly so in a larger supercell, of 108 atoms whose images lie 13.9 Å apart, and corrected them likewise. That changed their energies by −0.15 eV at −1. In that cell they and the perfect crystal were last relaxed with four k-points in place of one, which by itself changed their energies by up to 0.01 eV. DD-RSH-CAM wasn't run in that cell, and its energies at those charges are given the same changes. Any other charge takes the change of the nearest one that was repeated.", "As the Fermi level rises through the gap, the defect's charge goes from 0 to −1. (0/−1) is shallow: no deeper state of its hole was found, and a hydrogen-like model with a calculated band mass of 0.8 free-electron masses binds it by roughly 0.03 eV. No positive state was found to be stable in the gap (though +1 misses by only 0.02 eV).", "Counting from the valence-band top, the study from r²SCAN+rVV10's energies, in HSE06's gap of 1.9 eV, has (0/−1) shallow, about 0.03 eV from the valence-band top by a hydrogen-like model.", "At a charge of −1, it has 6 S at 2.69 Å, where Hf had 6 S at 2.55 Å.", "At a charge of +1 it can rearrange, but the best such structure that was found misses being stable by 0.02 eV where it comes nearest: it has 6 S at 2.61 to 2.89 Å, where Hf had 6 S at 2.55 Å, and lies 0.9 Å off the site, and 2 S atoms have moved 0.7 to 0.8 Å off their sites, and two S have formed a bond of 2.10 Å.", "In DD-RSH-CAM some of the charge is in a band at a charge of 0, so that state is left out.", "The defect's own relaxation in DD-RSH-CAM gained 0.02 eV at +1 and 0.00 eV at −1.", "These further numbers aren't settled. A state at a charge of 0 isn't counted, since some of the charge is in a band. If it is counted, then by DD-RSH-CAM's own states, at +1, 0 and −1, (0/−1) lies 0.14 eV above the valence-band top. The energy of so spread a hole depends on the cell. At its one k-point, the perfect crystal's highest filled level lies 0.21 eV below the valence-band top, and the hole gains up to 0.23 eV by exchange with itself.", "A shallow level's depth isn't the hybrid's own, since the model takes the mass and permittivity that the study in r²SCAN used."]}, "run_times": ["HSE06 single point, with a search for lower states, in our DFT code (54 atoms): 733 s on 8 vCPUs (Intel Xeon).", "HSE06 relaxation, with a search for lower states, in our DFT code, 4 runs (54 atoms): 396 to 1,556 s each on 8 vCPUs (Intel Xeon).", "HSE06 band edges of the host in our DFT code, 2 runs (3 atoms): 10 to 12 s each on 16 vCPUs (Intel Xeon).", "HSE06 relaxation of the host's own cell in our DFT code (3 atoms): 13 s on 8 vCPUs (Intel Xeon).", "DD-RSH-CAM single point, with a search for lower states, in our DFT code (54 atoms): 1,107 s on 8 vCPUs (Intel Xeon).", "DD-RSH-CAM relaxation, with a search for lower states, in our DFT code, 4 runs (54 atoms): 734 to 1,292 s each on 8 vCPUs (AMD EPYC, Intel Xeon).", "DD-RSH-CAM band edges of the host in our DFT code, 2 runs (3 atoms): 33 to 41 s each on 16 vCPUs (Intel Xeon).", "DD-RSH-CAM relaxation of the host's own cell in our DFT code (3 atoms): 11 s on 8 vCPUs (AMD EPYC).", "HSE06 single point of a reference in our DFT code, 2 runs (2 atoms): 19 to 80 s each on 8 vCPUs (AMD EPYC).", "r²SCAN+rVV10 single point, with a search for lower states, in our DFT code, 2 runs (54 atoms): 66 to 110 s each on 8 vCPUs (AMD EPYC, Intel Xeon).", "r²SCAN+rVV10 single point of a reference in our DFT code, 2 runs (2 atoms): 6 to 8 s each on 8 vCPUs (AMD EPYC)."]}